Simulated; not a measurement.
{"material": "Ta(110) on Sr-ended SrHfO₃(101) (orthorhombic perovskite structure)", "family": "metal films on oxides and halides", "design": {"metal": "Ta(110)", "substrate": "SrHfO3(101):Sr"}, "interface": "Ta(110) on Sr-ended SrHfO₃(101) (orthorhombic perovskite structure)", "metal_structure": "bcc", "model": "A clean film on a clean face, at 0 K. It is strained to a common cell with at least six of its atoms to a layer, and never to a smaller one or a multiple of that, even where the two lattices match, so it usually meets the face at many different sites. The work of adhesion is the work to part them, or twice the metal's surface energy if that is less. The contact angle follows from it by the Young–Dupré equation.", "method": "r²SCAN+rVV10 with PAW at 450 eV, in the DFT code. The learned potential PET-MAD searched for the face's reconstruction and the film's placing, and DFT relaxed the lowest that it found, with the ceramic's lower half held and the film's outer layers rigid. There is no dipole correction. Each material's crystal and surface energy, and an insulator's band edges, were calculated once beforehand, and aren't among this design's timed runs.", "check_against_measurements": {"summary": "The work of adhesion was compared with published wetting, mostly read at second hand (Harding 1970, Ogino 1973, Li 1992, Gladkikh 2015, and others). Nearly all is of liquid drops, whose works were divided by 0.78, the median ratio of the liquids' measured tensions to the calculated surface energies. On 46 pairs, changes were 0.73 J/m² off, against 0.84 for predicting none, but changes of substrate alone were no better than predicting none, and Fe, Co and Ni on silica came out about 1 J/m² too low. So the least change is supported only for a change of metal. A single contact angle, fitted to all pairs, does better, at 0.60. Pairs that reacted in the laboratory were left out, though some are allowed here, such as Ti on MgO. The angle was not scored, and the height and the barrier are unchecked. Three pairs that were found later, on Y₂O₃ and BaTiO₃, were missed by 0.4 to 0.6 J/m², and leave those figures nearly as they are. Only 16 of the listed crystals were compared, so the rest are unchecked, as are films of Sb, Bi and compounds.", "properties": {"work of adhesion": {"bar": "missed, with an error in a change of 0.73 J/m² where at most 0.45 was allowed, and 73% of signs right where 80% were needed", "least_change_taken_as_resolved": "0.8 J/m²"}}, "failed": {"a work of adhesion's change between two substrates": "an error in a change of 0.68 J/m², against a bar of 0.45 and 0.60 for predicting no change"}}, "warnings": ["This face's ending names its highest atoms, or an ionic crystal's highest cation, which needn't make up its whole outer plane."], "work_of_adhesion_J_per_m2": 1.42, "work_to_part_J_per_m2": 1.42, "work_to_part_before_sides_relax_J_per_m2": 2.61, "work_to_part_by_PET_MAD_J_per_m2": 1.13, "contact_angle_degrees": 120, "metal_surface_energy_J_per_m2": 2.86, "ceramic_surface_energy_mean_of_both_faces_J_per_m2": 1.5, "first_layer_above_highest_ceramic_atom_angstrom": 2.44, "first_layer_to_nearest_ceramic_atom": {"Ta–O": {"least_angstrom": 2.12, "mean_angstrom": 3.01}, "Ta–Hf": {"least_angstrom": 4.21, "mean_angstrom": 4.77}, "Ta–Sr": {"least_angstrom": 3.13, "mean_angstrom": 3.29}}, "in_the_top_angstrom_of_a_cell_of_the_bare_face": "4 O and 4 Sr", "area_angstrom2": 66.4, "film_principal_strains": [0.0083, -0.0473], "angle_as_laid_between_film_shortest_in_plane_bond_and_face_shortest_repeat_degrees": 0.0, "k_mesh": [3, 3, 1], "electron_barrier_with_HSE06_edges_eV": 1.24, "ceramic_HSE06_gap_on_its_mesh_eV": 5.88, "barrier_range_over_the_middle_atoms_eV": 0.45, "barrier_definition": "The bulk's HSE06 conduction edge, lined up on the electrostatic potential at the slab's middle atoms, less the slab's r²SCAN+rVV10 Fermi level. The range is the span of those atoms' line-ups. That span is between single sites of a thin, relaxed slab, and isn't the mean's error. In 173 test designs the innermost atoms alone moved the mean by at most about 0.25 eV.", "bulk_HSE06_and_r2SCAN_edges_seconds_on_16_CPUs": 79, "crystals": ["SrHfO₃ is indexed in Pnma, with a = 5.781 Å, b = 8.139 Å, c = 5.754 Å, as DFT relaxed it. It started from the Materials Project's entry mp-3378, which PET-MAD relaxed first."], "structure_relaxed_by_PET_MAD": {"cell_angstrom": [[0.0, 8.139, 0.0], [-8.156, 0.0, 0.0], [0.0, 0.0, 31.255]], "elements": ["O", "O", "O", "O", "Hf", "Hf", "Hf", "Hf", "O", "O", "O", "O", "Sr", "Sr", "O", "O", "O", "O", "Sr", "Sr", "O", "O", "O", "O", "Hf", "Hf", "Hf", "Hf", "O", "O", "O", "O", "Sr", "Sr", "O", "O", "O", "O", "Sr", "Sr", "O", "O", "O", "O", "Hf", "Hf", "Hf", "Hf", "O", "O", "O", "O", "Sr", "Sr", "O", "O", "O", "O", "Sr", "Sr", "Ta", "Ta", "Ta", "Ta", "Ta", "Ta", "Ta", "Ta", "Ta", "Ta", "Ta", "Ta", "Ta", "Ta", "Ta", "Ta", "Ta", "Ta", "Ta", "Ta", "Ta", "Ta", "Ta", "Ta", "Ta", "Ta", "Ta", "Ta", "Ta", "Ta", "Ta", "Ta", "Ta", "Ta", "Ta", "Ta"], "positions_angstrom": [[-6.122, 2.038, 5.5], [-4.033, 4.129, 5.71], [-4.033, 8.087, 5.711], [-1.865, 6.107, 5.634], [-6.05, 0.064, 5.914], [-2.015, 8.111, 5.94], [-2.015, 4.103, 5.939], [-6.05, 4.012, 5.914], [-2.011, 2.037, 6.118], [-8.111, 0.047, 6.132], [-8.111, 4.029, 6.132], [-6.13, 6.108, 6.062], [-4.105, 6.106, 7.646], [-8.143, 6.106, 7.68], [-5.843, 3.756, 7.849], [-5.844, 0.319, 7.849], [-2.254, 7.852, 7.866], [-2.255, 4.36, 7.866], [-8.049, 2.038, 7.774], [-3.907, 2.037, 7.86], [-1.764, 2.035, 9.518], [-8.105, 4.385, 9.659], [-8.106, 7.824, 9.66], [-5.722, 6.105, 9.631], [-1.977, 0.008, 9.923], [-6.075, 0.005, 9.916], [-6.074, 4.066, 9.916], [-1.978, 4.063, 9.923], [-6.416, 2.035, 10.115], [-4.029, 0.302, 10.154], [-4.029, 3.768, 10.154], [-2.215, 6.104, 10.237], [-0.014, 6.091, 11.764], [-4.144, 6.082, 11.819], [-1.798, 3.805, 11.979], [-1.709, 0.369, 11.954], [-6.295, 7.785, 11.964], [-6.222, 4.32, 11.991], [-3.931, 2.053, 11.951], [-8.04, 2.078, 12.002], [-5.89, 1.979, 13.633], [-4.006, 4.164, 14.006], [-3.992, 7.98, 13.664], [-1.772, 6.156, 13.652], [-6.028, 8.102, 13.981], [-6.081, 3.999, 14.054], [-1.981, 0.029, 13.958], [-1.945, 4.152, 14.022], [-2.063, 2.084, 14.246], [-8.067, 0.131, 14.269], [-8.089, 3.895, 14.129], [-6.125, 6.042, 14.32], [-4.038, 6.129, 15.744], [0.044, 6.256, 15.801], [-6.104, 3.363, 16.121], [-5.605, 0.092, 16.081], [-2.316, 8.013, 16.067], [-1.905, 4.704, 16.098], [-8.25, 2.005, 15.882], [-3.999, 2.027, 15.764], [-3.506, 10.751, 18.854], [-2.53, 8.028, 18.134], [-1.818, 13.159, 18.158], [-6.147, 11.18, 18.166], [-5.42, 8.179, 18.134], [-4.437, 13.567, 18.851], [-0.749, 10.721, 18.881], [-8.052, 8.101, 18.86], [-7.205, 13.628, 18.833], [-2.611, 12.187, 21.029], [-1.746, 9.399, 21.024], [-0.804, 6.693, 21.006], [-5.335, 12.153, 21.028], [-4.459, 9.423, 20.983], [-3.496, 6.771, 20.981], [-8.05, 12.179, 21.028], [-7.148, 9.51, 21.011], [-6.209, 6.797, 21.012], [-3.524, 10.814, 23.424], [-2.618, 8.101, 23.424], [-1.712, 13.528, 23.424], [-6.243, 10.814, 23.424], [-5.336, 8.101, 23.424], [-4.43, 13.528, 23.424], [-0.805, 10.814, 23.424], [-8.055, 8.101, 23.424], [-7.149, 13.528, 23.424], [-2.618, 12.171, 25.755], [-1.712, 9.458, 25.755], [-0.805, 6.745, 25.755], [-5.336, 12.171, 25.755], [-4.43, 9.458, 25.755], [-3.524, 6.745, 25.755], [-8.055, 12.171, 25.755], [-7.149, 9.458, 25.755], [-6.243, 6.745, 25.755]]}, "structure_relaxed_by_DFT": {"cell_angstrom": [[0.0, 8.139, 0.0], [-8.156, 0.0, 0.0], [0.0, 0.0, 31.255]], "elements": ["O", "O", "O", "O", "Hf", "Hf", "Hf", "Hf", "O", "O", "O", "O", "Sr", "Sr", "O", "O", "O", "O", "Sr", "Sr", "O", "O", "O", "O", "Hf", "Hf", "Hf", "Hf", "O", "O", "O", "O", "Sr", "Sr", "O", "O", "O", "O", "Sr", "Sr", "O", "O", "O", "O", "Hf", "Hf", "Hf", "Hf", "O", "O", "O", "O", "Sr", "Sr", "O", "O", "O", "O", "Sr", "Sr", "Ta", "Ta", "Ta", "Ta", "Ta", "Ta", "Ta", "Ta", "Ta", "Ta", "Ta", "Ta", "Ta", "Ta", "Ta", "Ta", "Ta", "Ta", "Ta", "Ta", "Ta", "Ta", "Ta", "Ta", "Ta", "Ta", "Ta", "Ta", "Ta", "Ta", "Ta", "Ta", "Ta", "Ta", "Ta", "Ta"], "positions_angstrom": [[-6.122, 2.038, 5.5], [-4.033, 4.129, 5.71], [-4.033, 8.087, 5.711], [-1.865, 6.107, 5.634], [-6.05, 0.064, 5.914], [-2.015, 8.111, 5.94], [-2.015, 4.103, 5.939], [-6.05, 4.012, 5.914], [-2.011, 2.037, 6.118], [-8.111, 0.047, 6.132], [-8.111, 4.029, 6.132], [-6.13, 6.108, 6.062], [-4.105, 6.106, 7.646], [-8.143, 6.106, 7.68], [-5.843, 3.756, 7.849], [-5.844, 0.319, 7.849], [-2.254, 7.852, 7.866], [-2.255, 4.36, 7.866], [-8.049, 2.038, 7.774], [-3.907, 2.037, 7.86], [-1.764, 2.035, 9.518], [-8.105, 4.385, 9.659], [-8.106, 7.824, 9.66], [-5.722, 6.105, 9.631], [-1.977, 0.008, 9.923], [-6.075, 0.005, 9.916], [-6.074, 4.066, 9.916], [-1.978, 4.063, 9.923], [-6.416, 2.035, 10.115], [-4.029, 0.302, 10.154], [-4.029, 3.768, 10.154], [-2.215, 6.104, 10.237], [-0.009, 6.088, 11.778], [-4.152, 6.076, 11.84], [-1.781, 3.794, 11.957], [-1.71, 0.373, 11.93], [-6.302, 7.783, 11.936], [-6.246, 4.326, 11.963], [-3.921, 2.046, 11.963], [-8.042, 2.069, 12.003], [-5.911, 1.983, 13.593], [-4.016, 4.173, 13.937], [-4.001, 7.988, 13.627], [-1.797, 6.148, 13.609], [-6.031, 8.11, 13.976], [-6.084, 4.0, 14.044], [-1.992, 0.016, 13.95], [-1.959, 4.149, 14.01], [-2.073, 2.08, 14.21], [-8.077, 0.118, 14.224], [-8.097, 3.92, 14.125], [-6.137, 6.046, 14.276], [-4.06, 6.13, 15.73], [0.02, 6.215, 15.751], [-6.094, 3.351, 16.074], [-5.611, 0.131, 16.033], [-2.321, 7.966, 16.024], [-1.945, 4.721, 16.06], [-8.209, 2.001, 15.82], [-3.993, 2.025, 15.749], [-3.506, 10.738, 18.806], [-2.558, 8.005, 18.143], [-1.866, 13.166, 18.16], [-6.134, 11.174, 18.167], [-5.409, 8.225, 18.139], [-4.483, 13.617, 18.802], [-0.716, 10.719, 18.822], [-8.061, 8.105, 18.782], [-7.263, 13.634, 18.785], [-2.63, 12.176, 20.992], [-1.745, 9.419, 20.991], [-0.835, 6.715, 20.958], [-5.346, 12.176, 20.992], [-4.451, 9.452, 20.95], [-3.52, 6.758, 20.945], [-8.063, 12.179, 21.022], [-7.136, 9.494, 20.958], [-6.23, 6.789, 20.981], [-3.531, 10.817, 23.341], [-2.625, 8.104, 23.341], [-1.718, 13.53, 23.341], [-6.25, 10.817, 23.341], [-5.344, 8.104, 23.341], [-4.437, 13.53, 23.341], [-0.812, 10.817, 23.341], [-8.062, 8.104, 23.341], [-7.156, 13.53, 23.341], [-2.625, 12.173, 25.671], [-1.718, 9.46, 25.671], [-0.812, 6.747, 25.671], [-5.344, 12.173, 25.671], [-4.437, 9.46, 25.671], [-3.531, 6.747, 25.671], [-8.062, 12.173, 25.671], [-7.156, 9.46, 25.671], [-6.25, 6.747, 25.671]]}, "run_times": ["search of a film's placings with PET-MAD (96 atoms): 73 s on 16 vCPUs (AMD EPYC).", "r²SCAN+rVV10 relaxation of a slab, 5 runs (36 to 96 atoms): 25 to 324 s each on 16 vCPUs (AMD EPYC, Intel Xeon).", "r²SCAN+rVV10 levels of a slab (96 atoms): 65 s on 16 vCPUs (AMD EPYC)."]}